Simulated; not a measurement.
{"formula": "Cd2Zn2TeSe3", "space_group": "C2", "property": "phonon spectrum", "method": {"name": "harmonic phonons by finite displacements in r²SCAN+rVV10", "program": "The DFT code for the forces and phonopy 4.13 for the dynamical matrices, with our own scripts for the force constants, their interpolation and the sums", "known_error": "In our tests of r²SCAN on insulators without moments, the highest optical frequency at Γ, without any longitudinal shift, was typically 1.3% from the measured one (91 crystals) and the entropy at 298 K 1.2% (62), with nine in ten within about 6 and 4%, but one soft polar mode was 30% too low. Those tests had phonopy's usual interpolation, and not this one, which hasn't been tested against measurement. It's least sure for the softest sound waves, which it can make too stiff or too soft, and so for the displacements, above all in layers, chains or molecules."}, "notes": ["The force constants are from frozen waves at 6 distinct wavevectors, on a superlattice that is at least 12 Å across.", "The LO–TO splitting is from Born charges and ε∞ found by perturbation theory with r²SCAN.", "The optical frequencies at Γ are without the shift of the longitudinal modes.", "The sums over the modes are given whether or not the crystal survives to each temperature, and leave out anharmonicity and thermal expansion.", "An instability between the calculated wavevectors could be missed, as could a weak one to a uniform strain.", "The Debye temperature is that of a Debye spectrum with the same mean frequency, and can lie far from the usual one, which rests on the sound waves.", "Wavevectors q are in the reciprocal axes of the conventional cell.", "The values leave out spin–orbit coupling.", "The remaining notes are on the crystal's structure and ground state.", "The gap in r²SCAN+rVV10 is typically 20 to 30% too narrow, by our tests.", "With spin–orbit coupling a gap in r²SCAN+rVV10 is usually too narrow, so it needn't be nearer the real one than the gap without."], "structure": {"cell": {"a": 13.194, "b": 6.001, "c": 6.009, "beta": 116.52}, "sites": [["Cd", "4c", 0.1294, 0, 0.869], ["Zn", "4c", 0.1299, 0.5229, 0.3917], ["Te", "2a", 0, 0.2897, 0], ["Se", "2b", 0, 0.7364, 0.5], ["Se", "4c", 0.2499, 0.2645, 0.7224]], "relaxed_in": "r²SCAN+rVV10", "starting_structure": "a calculated one from the Open Quantum Materials Database"}, "values": {"has_imaginary_modes": false, "highest_frequency_cm-1": 233, "optical_frequencies_at_gamma_cm-1": [46, 47, 60, 61, 74, 75, 146, 147, 152, 160, 166, 167, 173, 177, 181, 186, 193, 197, 204, 208, 214], "highest_longitudinal_frequency_at_gamma_cm-1": 233, "frequencies_at_zone_boundary_cm-1": {"q = (1/2, 1/2, 1/2)": [36, 37, 38, 39, 46, 48, 67, 70, 118, 122, 141, 144, 157, 170, 173, 175, 182, 185, 189, 196, 200, 203, 213, 214], "q = (1, 0, 0)": [37, 40, 42, 48, 49, 50, 57, 59, 96, 102, 156, 157, 160, 172, 175, 177, 179, 188, 189, 194, 196, 204, 220, 221], "q = (0, 0, 1/2)": [40, 45, 49, 52, 55, 61, 72, 73, 97, 110, 137, 139, 159, 162, 168, 182, 186, 186, 190, 197, 207, 210, 213, 214], "q = (1/2, 1/2, 0)": [41, 43, 49, 54, 56, 60, 72, 72, 102, 109, 137, 139, 152, 166, 175, 176, 183, 186, 190, 196, 208, 211, 212, 215], "q = (1, 0, 1/2)": [41, 42, 48, 55, 56, 62, 69, 73, 104, 108, 134, 141, 154, 164, 172, 177, 181, 184, 196, 197, 206, 210, 211, 218]}, "dispersion_cm-1": {"(ζ, 0, 0)": {"ζ = 0": [0, 0, 0, 46, 47, 60, 61, 74, 75, 146, 147, 154, 160, 167, 170, 174, 177, 186, 192, 194, 198, 204, 208, 231], "ζ = 1/4*": [14, 14, 25, 47, 47, 58, 60, 72, 73, 147, 149, 153, 158, 163, 172, 177, 179, 186, 192, 194, 197, 204, 208, 231], "ζ = 1/2*": [26, 26, 45, 46, 48, 55, 59, 67, 67, 138, 152, 154, 157, 166, 173, 176, 181, 187, 191, 194, 197, 204, 210, 228], "ζ = 3/4*": [35, 36, 44, 46, 50, 51, 60, 61, 78, 120, 155, 157, 159, 170, 175, 176, 181, 188, 189, 195, 196, 204, 215, 225], "ζ = 1": [37, 40, 42, 48, 49, 50, 57, 59, 96, 102, 156, 157, 160, 172, 175, 177, 179, 188, 189, 194, 196, 204, 220, 221]}, "(0, ζ, 0)": {"ζ = 0": [0, 0, 0, 46, 47, 60, 61, 74, 76, 147, 148, 152, 160, 166, 167, 173, 181, 181, 193, 194, 197, 208, 214, 226], "ζ = 1/4*": [26, 28, 47, 49, 50, 60, 61, 73, 74, 137, 139, 151, 159, 169, 169, 174, 180, 183, 191, 195, 202, 207, 213, 224], "ζ = 1/2*": [39, 44, 45, 50, 61, 64, 69, 71, 96, 119, 126, 149, 150, 166, 173, 181, 181, 185, 192, 195, 208, 209, 212, 216], "ζ = 3/4*": [40, 44, 46, 49, 54, 58, 59, 65, 103, 109, 137, 154, 154, 169, 173, 181, 183, 188, 190, 195, 203, 207, 215, 216], "ζ = 1": [37, 40, 42, 48, 49, 50, 57, 59, 96, 102, 156, 157, 160, 172, 175, 177, 179, 188, 189, 194, 196, 204, 220, 221]}, "(0, 0, ζ)": {"ζ = 0": [0, 0, 0, 46, 47, 60, 61, 75, 75, 146, 149, 152, 160, 167, 167, 173, 177, 186, 187, 197, 204, 208, 214, 221], "ζ = 1/8*": [13, 18, 28, 48, 49, 58, 60, 73, 75, 143, 146, 152, 162, 165, 167, 174, 178, 187, 188, 196, 205, 207, 214, 221], "ζ = 1/4*": [25, 33, 49, 50, 55, 59, 60, 71, 74, 135, 142, 147, 161, 165, 168, 179, 180, 186, 189, 196, 206, 207, 213, 218], "ζ = 3/8*": [35, 43, 48, 51, 57, 61, 71, 73, 81, 123, 138, 141, 159, 163, 168, 182, 185, 186, 189, 197, 206, 209, 213, 215], "ζ = 1/2": [40, 45, 49, 52, 55, 61, 72, 73, 97, 110, 137, 139, 159, 162, 168, 182, 186, 186, 190, 197, 207, 210, 213, 214]}}, "density_of_states": {"bin_width_cm-1": 20, "percent_of_modes": [0, 6, 18, 10, 1, 3, 7, 9, 12, 18, 15, 1]}, "mean_frequency_cm-1": 133, "mean_frequency_by_element_cm-1": {"Cd": 100, "Zn": 143, "Te": 117, "Se": 153}, "debye_temperature_of_the_mean_frequency_K": 254, "widest_gap_cm-1": 0, "zero_point_energy_meV_per_atom": 24.6, "vibrational_free_energy_meV_per_atom": {"50 K": 23, "100 K": 17, "200 K": -9, "298 K": -45, "600 K": -202, "1000 K": -470}, "vibrational_entropy_J_per_K_mol_atoms": {"50 K": 7.1, "100 K": 16.9, "200 K": 31.3, "298 K": 40.7, "600 K": 57.7, "1000 K": 70.4}, "isochoric_heat_capacity_J_per_K_mol_atoms": {"50 K": 10.2, "100 K": 18.1, "200 K": 22.8, "298 K": 23.9, "600 K": 24.7, "1000 K": 24.9}, "isochoric_specific_heat_at_298_K_J_per_g_K": 0.266, "mean_on_site_force_constant_N_per_m": {"Cd": 88, "Zn": 94, "Te": 128, "Se": 126}, "rms_displacement_along_one_axis_at_298_K_Å": {"Cd": 0.137, "Zn": 0.126, "Te": 0.114, "Se": 0.113}, "rms_displacement_along_one_axis_at_0_K_Å": {"Cd": 0.047, "Zn": 0.05, "Te": 0.04, "Se": 0.044}, "rms_displacement_by_axis_at_298_K_Å": {"Cd": {"a": 0.14, "b": 0.135, "c": 0.135}, "Zn": {"a": 0.124, "b": 0.127, "c": 0.127}, "Te": {"a": 0.12, "b": 0.114, "c": 0.113}, "Se": {"a": 0.112, "b": 0.113, "c": 0.112}}}, "ground_state": {"method": "r²SCAN+rVV10", "program": "dft", "energy_above_hull_meV_per_atom": 25, "magnetic_order": "none"}, "notes_on_the_results": {"notes": ["For the interpolation, each force constant, apart from the dipoles' part, which is summed by Ewald's method, is shared among its pair's periodic images, with weights that fall as the seventh power of their distance, and the shares are then adjusted to meet Born and Huang's conditions of rotational invariance and zero stress. That leaves the modes at the superlattice's own wavevectors as they were calculated.", "The zone's boundary is listed only where a wave doubles the cell. The softest mode there has 51% of its kinetic energy on Cd, 28% on Te and 16% on Se.", "The spectrum has no gap wider than 6 cm⁻¹.", "The dispersion's lines are in the reciprocal axes of the conventional cell, and run from Γ up to the wave that doubles the primitive cell. A point with * is interpolated, which is least sure for the lowest branches, and can make a real mode imaginary, or an imaginary one real. At ζ = 0 the longitudinal modes have their shift for that direction."]}, "run_times": {"this_property": ["r²SCAN+rVV10 single point (8 atoms, 128 k-points): 26 s on 4 vCPUs (AMD EPYC).", "r²SCAN+rVV10 single point, 113 runs: from 10 s (8 atoms, 128 k-points) to 46 s (16 atoms, 64 k-points) on 16 vCPUs (AMD EPYC), summing to 43 min.", "r²SCAN DFPT permittivity and Born charges with their ground state (8 atoms, 120 k-points, 8×8×8 k-mesh for the density and further k-points of its own for the field's response): 3.5 min on 16 vCPUs (Intel Xeon).", "phonopy, phonon spectrum and thermal properties from given force constants (8 atoms): 3 s on 4 vCPUs (AMD EPYC).", "phonopy, phonon spectrum and thermal properties from given force constants (8 atoms): 14 s on 1 vCPU (Intel Xeon).", "phonopy, phonon density of states from given force constants (8 atoms): 6 s on 1 vCPU (Intel Xeon).", "phonopy, phonon dispersion from given force constants (8 atoms): 1 s on 1 vCPU (Intel Xeon).", "Together these used 13 vCPU-hours."]}}